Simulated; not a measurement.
{"material": "amorphous AlN on Ga₂AsP", "family": "amorphous insulators on silicon, germanium and other cubic channels", "design": {"channel": "Ga2AsP", "host": "Al", "guest": null, "share": 0.2, "nitrogen": 1}, "what": "one periodic stack of amorphous AlN and Ga₂AsP(001), with two interfaces", "formula": "Al89Ga48As20N97P20", "method": "A stack is periodic, with two abrupt interfaces on Ga₂AsP(001), and has no native oxide, interlayer, hydrogen or fixed charge. Both of the channel's faces end in Ga. The insulator has just enough extra anions to take the electrons of the faces' cut bonds. The channel is an unstrained, ordered cell of eight atoms, and not a random alloy. The insulator was melted and quenched between the faces by the learned potential PET-MAD, with every mass set to 25 u, under restraints that keep the channel whole, its back bonds free of anions, the anions apart and the film unpolarised. Then r²SCAN relaxed it for up to about eight steps at one k-point, with the channel's inner planes held, and lined up the two sides by the potentials at their atoms. The insulator's edges are medians over 6 cells of the glass alone, which PET-MAD quenched and r²SCAN relaxed. They are from PBE0 with 1/ε∞ of exact exchange, in one snapshot of PET-MAD's zero-point and 300 K vibrations. The channel's edges are HSE06's at r²SCAN's lattice, with the valence edge raised as spin–orbit coupling raises r²SCAN's. The code is our DFT code, but for the channel's lattice and spin–orbit shift and the glass's ε∞, which are VASP's.", "check_against_measurements": {"summary": "This method failed its check, against internal photoemission from one group on 12 channels and photoemission from seven groups on silicon. Between channels, a change in the insulator's conduction edge over the channel's valence edge was 0.68 eV off (root mean square), where 0.5 was allowed and predicting no change gives 0.70. A change of insulator was 0.69 eV off for electrons, against 0.64, and 0.87 for holes, against 0.92. Without silica, both were about twice as far off as predicting no change. Against internal photoemission, the conduction edges of insulators other than silica lay 0.5 eV too low on silicon, on average, and 0.5 eV too high on germanium. Barriers for holes were 0.7 eV too high on average, and Al₂O₃'s and HfO₂'s on silicon 0.9 to 2.3 eV too high. Nine of the alloy channels weren't compared, SiGe among them. The channel's gap, which the barrier for electrons subtracts, is unchecked, as are the density, the permittivity and the bonds.", "properties": {}}, "caveats": ["The potential feels no long-range field, and it sets where the ions near the interface end up, and so the interface's dipole. Melting eight pairs again in r²SCAN moved their mean barriers by up to 0.7 eV, and the standard errors leave that out.", "A stack has a gap if r²SCAN gives it over 0.3 eV at its one k-point. The others are averaged in, and the mean is unsound if they are the majority.", "By our own rule, a cell is partly crystallised if its cations' strongest Bragg peak is over half a perfect crystal's. Glassy ones have 0.15 to 0.4 of it, and some lie between.", "The hybrid's gaps of these glasses can miss those of real films by about 2 eV either way. Silica's is 9.9 eV against a measured 8.9 (Afanas'ev and Stesmans, 2000)."], "this_stack": {"electron_barrier_ev": 0.563, "hole_barrier_ev": 1.26, "r2scan_gap_at_one_k_point_ev": 1.026}, "mean_of_all_stacks": {"electron_barrier_ev": 0.539, "hole_barrier_ev": 1.284, "percent_with_a_gap": 90.0}, "partly_crystallised": false, "strongest_bragg_peak_of_the_cations": 0.217, "mean_atom_of_the_channel_faces": {"bonds_to_insulator_anions": 1.625, "bonds_to_insulator_cations": 0.562, "bonds_along_the_face": 0.0, "share_with_under_four_bonds": 0.25}, "largest_force_left_ev_angstrom": 0.082, "quench_ps": 13.8, "structure_from_learned_potential": {"lattice_angstrom": [[11.115, 0.0, 0.0], [0.0, 11.115, 0.0], [0.0, 0.0, 34.502]], "sites_fractional": [["Ga", 0.9666, 0.9852, 0.3965], ["Ga", 0.26, 0.2779, 0.4004], ["Ga", 0.028, 0.5367, 0.409], ["Ga", 0.218, 0.7653, 0.4232], ["Ga", 0.4866, 0.9841, 0.4092], ["Ga", 0.6982, 0.2951, 0.4095], ["Ga", 0.4721, 0.4859, 0.3798], ["Ga", 0.7657, 0.7959, 0.4085], ["P", 0.126, 0.392, 0.3615], ["As", 0.373, 0.1216, 0.3664], ["P", 0.1255, 0.8762, 0.3683], ["As", 0.3666, 0.6624, 0.3646], ["P", 0.6289, 0.3817, 0.3536], ["As", 0.8704, 0.1535, 0.3661], ["P", 0.6257, 0.8874, 0.3663], ["As", 0.8838, 0.649, 0.3661], ["Ga", 0.0097, 0.2561, 0.3231], ["Ga", 0.246, 0.0008, 0.3238], ["Ga", 0.0096, 0.7536, 0.3221], ["Ga", 0.2501, 0.5121, 0.3228], ["Ga", 0.5005, 0.2421, 0.321], ["Ga", 0.7532, 0.0135, 0.3244], ["Ga", 0.5105, 0.7563, 0.3226], ["Ga", 0.763, 0.516, 0.3221], ["P", 0.125, 0.125, 0.2819], ["As", 0.375, 0.375, 0.2819], ["P", 0.125, 0.625, 0.2819], ["As", 0.375, 0.875, 0.2819], ["P", 0.625, 0.125, 0.2819], ["As", 0.875, 0.375, 0.2819], ["P", 0.625, 0.625, 0.2819], ["As", 0.875, 0.875, 0.2819], ["Ga", 0.0044, 0.0, 0.2416], ["Ga", 0.2456, 0.25, 0.2416], ["Ga", 0.0044, 0.5, 0.2416], ["Ga", 0.2456, 0.75, 0.2416], ["Ga", 0.5044, 0.0, 0.2416], ["Ga", 0.7456, 0.25, 0.2416], ["Ga", 0.5044, 0.5, 0.2416], ["Ga", 0.7456, 0.75, 0.2416], ["P", 0.125, 0.375, 0.2014], ["As", 0.375, 0.125, 0.2014], ["P", 0.125, 0.875, 0.2014], ["As", 0.375, 0.625, 0.2014], ["P", 0.625, 0.375, 0.2014], ["As", 0.875, 0.125, 0.2014], ["P", 0.625, 0.875, 0.2014], ["As", 0.875, 0.625, 0.2014], ["Ga", 0.0044, 0.25, 0.1611], ["Ga", 0.2456, 0.0, 0.1611], ["Ga", 0.0044, 0.75, 0.1611], ["Ga", 0.2456, 0.5, 0.1611], ["Ga", 0.5044, 0.25, 0.1611], ["Ga", 0.7456, 0.0, 0.1611], ["Ga", 0.5044, 0.75, 0.1611], ["Ga", 0.7456, 0.5, 0.1611], ["P", 0.125, 0.125, 0.1208], ["As", 0.375, 0.375, 0.1208], ["P", 0.125, 0.625, 0.1208], ["As", 0.375, 0.875, 0.1208], ["P", 0.625, 0.125, 0.1208], ["As", 0.875, 0.375, 0.1208], ["P", 0.625, 0.625, 0.1208], ["As", 0.875, 0.875, 0.1208], ["Ga", 0.0093, 0.9941, 0.0791], ["Ga", 0.256, 0.2404, 0.0804], ["Ga", 0.0088, 0.4984, 0.0813], ["Ga", 0.2433, 0.7442, 0.0779], ["Ga", 0.5053, 0.0007, 0.0789], ["Ga", 0.7569, 0.2408, 0.0814], ["Ga", 0.5044, 0.5015, 0.0806], ["Ga", 0.7436, 0.7502, 0.0803], ["P", 0.1263, 0.3615, 0.0402], ["As", 0.3919, 0.1333, 0.0362], ["P", 0.1275, 0.8699, 0.0353], ["As", 0.3738, 0.6115, 0.0343], ["P", 0.6355, 0.372, 0.0445], ["As", 0.8763, 0.1138, 0.0369], ["P", 0.615, 0.8646, 0.0393], ["As", 0.8908, 0.6357, 0.0429], ["Ga", 0.0593, 0.187, 0.0066], ["Ga", 0.2658, 0.9887, 0.9976], ["Ga", 0.9649, 0.7851, 0.9938], ["Ga", 0.2832, 0.4344, 0.0022], ["Ga", 0.5561, 0.2555, 0.9945], ["Ga", 0.7356, 0.9858, 0.997], ["Ga", 0.4759, 0.7648, 0.9934], ["Ga", 0.7626, 0.4983, 0.0118], ["N", 0.0353, 0.1536, 0.6536], ["Al", 0.8677, 0.5483, 0.7032], ["N", 0.9038, 0.7242, 0.8185], ["Al", 0.7681, 0.7532, 0.8519], ["N", 0.1784, 0.5993, 0.4368], ["Al", 0.2939, 0.4481, 0.8291], ["N", 0.1892, 0.3055, 0.452], ["Al", 0.4144, 0.5721, 0.522], ["N", 0.5744, 0.3302, 0.9441], ["Al", 0.0128, 0.3198, 0.895], ["Al", 0.8196, 0.7853, 0.6565], ["Al", 0.7571, 0.2904, 0.4814], ["Al", 0.4631, 0.83, 0.9193], ["Al", 0.0088, 0.3813, 0.8159], ["Al", 0.6511, 0.3085, 0.7058], ["N", 0.2407, 0.5979, 0.5359], ["Al", 0.9166, 0.3206, 0.749], ["Al", 0.2051, 0.4336, 0.5259], ["Al", 0.7717, 0.3081, 0.8209], ["N", 0.7109, 0.0657, 0.5108], ["Al", 0.3648, 0.2965, 0.6896], ["Al", 0.7213, 0.4174, 0.6429], ["N", 0.5415, 0.1966, 0.5705], ["Al", 0.4953, 0.242, 0.8146], ["N", 0.2547, 0.3744, 0.6565], ["N", 0.9834, 0.4075, 0.7085], ["N", 0.9125, 0.3017, 0.8552], ["Al", 0.7826, 0.9391, 0.5349], ["Al", 0.2771, 0.9173, 0.5871], ["N", 0.8775, 0.9274, 0.4392], ["N", 0.5458, 0.7198, 0.5894], ["N", 0.527, 0.7109, 0.7333], ["Al", 0.9321, 0.2826, 0.6761], ["Al", 0.9287, 0.2054, 0.6067], ["N", 0.8004, 0.1328, 0.8079], ["N", 0.1711, 0.1151, 0.9754], ["Al", 0.1504, 0.4216, 0.7018], ["N", 0.5103, 0.0808, 0.8203], ["Al", 0.4528, 0.0602, 0.5816], ["Al", 0.6787, 0.0083, 0.7995], ["Al", 0.8996, 0.567, 0.9308], ["N", 0.4666, 0.9844, 0.4613], ["Al", 0.2163, 0.1782, 0.6422], ["Al", 0.4481, 0.3091, 0.5423], ["N", 0.8158, 0.2181, 0.7161], ["Al", 0.9638, 0.095, 0.7899], ["N", 0.0063, 0.6827, 0.4916], ["Al", 0.1803, 0.6953, 0.7354], ["Al", 0.823, 0.0369, 0.7219], ["N", 0.662, 0.8826, 0.8372], ["N", 0.1376, 0.216, 0.8944], ["N", 0.3415, 0.134, 0.6778], ["N", 0.7216, 0.539, 0.5998], ["Al", 0.5123, 0.6335, 0.7782], ["Al", 0.8293, 0.5934, 0.7866], ["Al", 0.0756, 0.6655, 0.8194], ["N", 0.863, 0.6665, 0.7411], ["N", 0.4649, 0.5889, 0.652], ["N", 0.7635, 0.7049, 0.4538], ["N", 0.2906, 0.9995, 0.853], ["Al", 0.8563, 0.8034, 0.9257], ["N", 0.2167, 0.0637, 0.5099], ["N", 0.2874, 0.3678, 0.9512], ["Al", 0.1865, 0.1588, 0.5572], ["N", 0.9916, 0.7132, 0.9416], ["Al", 0.1115, 0.9258, 0.5152], ["Al", 0.6153, 0.183, 0.6201], ["N", 0.9191, 0.4479, 0.4388], ["Al", 0.6936, 0.4602, 0.5483], ["Al", 0.9309, 0.8027, 0.7635], ["N", 0.6516, 0.7679, 0.6699], ["Al", 0.1225, 0.7121, 0.9104], ["N", 0.3951, 0.9064, 0.9665], ["Al", 0.1529, 0.9292, 0.7489], ["Al", 0.787, 0.5314, 0.4586], ["Al", 0.4405, 0.0004, 0.6622], ["N", 0.9145, 0.2156, 0.4788], ["N", 0.3957, 0.3883, 0.4148], ["N", 0.5162, 0.6837, 0.9424], ["N", 0.5022, 0.6942, 0.5041], ["Al", 0.489, 0.3746, 0.462], ["Al", 0.7013, 0.1736, 0.5523], ["Al", 0.526, 0.7888, 0.8343], ["Al", 0.2395, 0.2032, 0.936], ["N", 0.9828, 0.9767, 0.7496], ["Al", 0.2949, 0.5434, 0.6527], ["N", 0.1737, 0.5861, 0.6981], ["Al", 0.9663, 0.8065, 0.5691], ["Al", 0.6261, 0.8565, 0.7177], ["Al", 0.3422, 0.9457, 0.4958], ["N", 0.2763, 0.0873, 0.5983], ["Al", 0.3913, 0.6137, 0.9034], ["Al", 0.3885, 0.3758, 0.7622], ["N", 0.042, 0.2453, 0.7812], ["N", 0.8322, 0.8723, 0.973], ["N", 0.3313, 0.29, 0.8089], ["Al", 0.8233, 0.0773, 0.4652], ["N", 0.4141, 0.466, 0.8765], ["Al", 0.2086, 0.2271, 0.772], ["N", 0.2767, 0.2927, 0.5412], ["N", 0.5658, 0.0234, 0.6273], ["N", 0.3963, 0.8347, 0.7983], ["N", 0.4858, 0.9602, 0.715], ["N", 0.6908, 0.8087, 0.5351], ["N", 0.2593, 0.8284, 0.7182], ["N", 0.77, 0.5252, 0.9612], ["Al", 0.9978, 0.9893, 0.6642], ["N", 0.3669, 0.8707, 0.6364], ["N", 0.4947, 0.2731, 0.7324], ["N", 0.0377, 0.4167, 0.515], ["Al", 0.1577, 0.6719, 0.5762], ["N", 0.8519, 0.8901, 0.8819], ["N", 0.4078, 0.7564, 0.8741], ["N", 0.3955, 0.1629, 0.9165], ["Al", 0.8746, 0.1334, 0.858], ["N", 0.6618, 0.4085, 0.4537], ["N", 0.255, 0.3364, 0.7335], ["Al", 0.0212, 0.3393, 0.4635], ["N", 0.5157, 0.4637, 0.556], ["N", 0.269, 0.0635, 0.7636], ["Al", 0.1552, 0.0923, 0.8612], ["N", 0.0176, 0.451, 0.9248], ["N", 0.7547, 0.1267, 0.8938], ["N", 0.8341, 0.9594, 0.6721], ["N", 0.4645, 0.2322, 0.4906], ["Al", 0.2754, 0.4637, 0.4451], ["N", 0.6277, 0.1055, 0.9732], ["N", 0.8815, 0.3637, 0.6301], ["Al", 0.7, 0.9734, 0.8825], ["N", 0.6909, 0.165, 0.4444], ["Al", 0.4862, 0.0455, 0.9487], ["N", 0.3662, 0.4599, 0.4879], ["N", 0.0267, 0.1913, 0.566], ["Al", 0.1762, 0.476, 0.9305], ["Al", 0.711, 0.7233, 0.5815], ["Al", 0.1673, 0.6734, 0.4902], ["Al", 0.4387, 0.0617, 0.8737], ["Al", 0.2838, 0.8295, 0.8463], ["N", 0.2432, 0.6201, 0.9255], ["Al", 0.4028, 0.102, 0.7273], ["Al", 0.5187, 0.8033, 0.5432], ["Al", 0.5386, 0.5562, 0.6011], ["N", 0.707, 0.4843, 0.6955], ["N", 0.8204, 0.8367, 0.6027], ["Al", 0.9027, 0.7964, 0.4766], ["N", 0.2056, 0.6608, 0.6274], ["N", 0.5441, 0.9662, 0.9046], ["Al", 0.9469, 0.2783, 0.53], ["N", 0.8595, 0.4263, 0.7895], ["N", 0.1384, 0.8436, 0.5656], ["N", 0.1241, 0.7773, 0.8607], ["N", 0.9372, 0.9013, 0.5219], ["N", 0.9083, 0.6339, 0.6577], ["Al", 0.6651, 0.6922, 0.4976], ["N", 0.7754, 0.1268, 0.5998], ["Al", 0.239, 0.8162, 0.6632], ["N", 0.1289, 0.5012, 0.8245], ["Al", 0.5695, 0.1052, 0.4782], ["Al", 0.664, 0.6134, 0.9344], ["N", 0.7733, 0.56, 0.514], ["N", 0.4084, 0.9286, 0.549], ["N", 0.0768, 0.8481, 0.6625], ["N", 0.77, 0.3147, 0.5357], ["N", 0.2222, 0.8309, 0.477], ["Al", 0.5369, 0.4871, 0.8358], ["N", 0.1033, 0.7682, 0.7754], ["N", 0.6084, 0.302, 0.6541], ["N", 0.7759, 0.6661, 0.8998], ["Al", 0.7397, 0.9832, 0.6257], ["Al", 0.2854, 0.2149, 0.4909], ["N", 0.9826, 0.6294, 0.5743], ["Al", 0.3678, 0.0058, 0.8036], ["N", 0.4143, 0.5117, 0.7928], ["Al", 0.0689, 0.6758, 0.6592], ["Al", 0.9477, 0.5649, 0.5227], ["Al", 0.8962, 0.5372, 0.6119], ["N", 0.7226, 0.9414, 0.7519], ["N", 0.6142, 0.6378, 0.8217], ["N", 0.6133, 0.3447, 0.8282], ["Al", 0.4319, 0.3401, 0.9178], ["N", 0.0157, 0.0363, 0.8393], ["Al", 0.5922, 0.6157, 0.6904], ["Al", 0.4992, 0.7614, 0.6374], ["Al", 0.6713, 0.2029, 0.9298], ["Al", 0.9829, 0.875, 0.8511], ["Al", 0.408, 0.8324, 0.7412]]}, "structure_after_r2scan": {"lattice_angstrom": [[11.115, 0.0, 0.0], [0.0, 11.115, 0.0], [0.0, 0.0, 34.502]], "sites_fractional": [["Ga", 0.9561, 0.9759, 0.3974], ["Ga", 0.2452, 0.2692, 0.3989], ["Ga", 0.0112, 0.5272, 0.4092], ["Ga", 0.2051, 0.7527, 0.423], ["Ga", 0.4772, 0.9795, 0.4084], ["Ga", 0.689, 0.2828, 0.4086], ["Ga", 0.4633, 0.4794, 0.3818], ["Ga", 0.7532, 0.7878, 0.4083], ["P", 0.1169, 0.3895, 0.3605], ["As", 0.3672, 0.1191, 0.3656], ["P", 0.1181, 0.8721, 0.3688], ["As", 0.3625, 0.6577, 0.3657], ["P", 0.6218, 0.3801, 0.354], ["As", 0.8654, 0.1481, 0.3667], ["P", 0.6187, 0.8848, 0.3658], ["As", 0.8768, 0.6461, 0.3661], ["Ga", 0.0052, 0.2515, 0.323], ["Ga", 0.2412, 0.9967, 0.3239], ["Ga", 0.0058, 0.7506, 0.3224], ["Ga", 0.246, 0.5089, 0.3233], ["Ga", 0.4974, 0.2403, 0.3211], ["Ga", 0.7488, 0.0095, 0.3247], ["Ga", 0.5068, 0.7529, 0.3231], ["Ga", 0.7581, 0.5126, 0.3225], ["P", 0.125, 0.125, 0.2819], ["As", 0.375, 0.375, 0.2819], ["P", 0.125, 0.625, 0.2819], ["As", 0.375, 0.875, 0.2819], ["P", 0.625, 0.125, 0.2819], ["As", 0.875, 0.375, 0.2819], ["P", 0.625, 0.625, 0.2819], ["As", 0.875, 0.875, 0.2819], ["Ga", 0.0044, 0.0, 0.2416], ["Ga", 0.2456, 0.25, 0.2416], ["Ga", 0.0044, 0.5, 0.2416], ["Ga", 0.2456, 0.75, 0.2416], ["Ga", 0.5044, 0.0, 0.2416], ["Ga", 0.7456, 0.25, 0.2416], ["Ga", 0.5044, 0.5, 0.2416], ["Ga", 0.7456, 0.75, 0.2416], ["P", 0.125, 0.375, 0.2014], ["As", 0.375, 0.125, 0.2014], ["P", 0.125, 0.875, 0.2014], ["As", 0.375, 0.625, 0.2014], ["P", 0.625, 0.375, 0.2014], ["As", 0.875, 0.125, 0.2014], ["P", 0.625, 0.875, 0.2014], ["As", 0.875, 0.625, 0.2014], ["Ga", 0.0044, 0.25, 0.1611], ["Ga", 0.2456, 0.0, 0.1611], ["Ga", 0.0044, 0.75, 0.1611], ["Ga", 0.2456, 0.5, 0.1611], ["Ga", 0.5044, 0.25, 0.1611], ["Ga", 0.7456, 0.0, 0.1611], ["Ga", 0.5044, 0.75, 0.1611], ["Ga", 0.7456, 0.5, 0.1611], ["P", 0.125, 0.125, 0.1208], ["As", 0.375, 0.375, 0.1208], ["P", 0.125, 0.625, 0.1208], ["As", 0.375, 0.875, 0.1208], ["P", 0.625, 0.125, 0.1208], ["As", 0.875, 0.375, 0.1208], ["P", 0.625, 0.625, 0.1208], ["As", 0.875, 0.875, 0.1208], ["Ga", 0.0082, 0.9947, 0.0789], ["Ga", 0.2542, 0.2408, 0.0802], ["Ga", 0.0097, 0.4972, 0.0813], ["Ga", 0.2421, 0.7434, 0.0779], ["Ga", 0.5051, 0.0002, 0.079], ["Ga", 0.7556, 0.241, 0.0814], ["Ga", 0.5041, 0.5011, 0.0807], ["Ga", 0.7427, 0.7497, 0.0802], ["P", 0.1231, 0.3589, 0.0395], ["As", 0.3876, 0.13, 0.036], ["P", 0.1237, 0.8672, 0.0354], ["As", 0.3703, 0.6084, 0.0344], ["P", 0.631, 0.3688, 0.0443], ["As", 0.8716, 0.1125, 0.0362], ["P", 0.6115, 0.8617, 0.0391], ["As", 0.8898, 0.6336, 0.043], ["Ga", 0.055, 0.1835, 0.0056], ["Ga", 0.2605, 0.9847, 0.9972], ["Ga", 0.96, 0.782, 0.994], ["Ga", 0.2794, 0.4318, 0.001], ["Ga", 0.549, 0.2499, 0.9947], ["Ga", 0.73, 0.9826, 0.9966], ["Ga", 0.4704, 0.7599, 0.9933], ["Ga", 0.7601, 0.4947, 0.0125], ["N", 0.0097, 0.1381, 0.6528], ["Al", 0.8423, 0.5336, 0.7043], ["N", 0.8879, 0.7059, 0.819], ["Al", 0.7664, 0.7489, 0.854], ["N", 0.1618, 0.5869, 0.4359], ["Al", 0.2747, 0.4319, 0.8293], ["N", 0.168, 0.2908, 0.45], ["Al", 0.3921, 0.5561, 0.5215], ["N", 0.5672, 0.3249, 0.9438], ["Al", 0.0042, 0.3147, 0.893], ["Al", 0.7947, 0.7689, 0.6569], ["Al", 0.7326, 0.2751, 0.4815], ["Al", 0.4553, 0.8194, 0.9188], ["Al", 0.9876, 0.3685, 0.8146], ["Al", 0.6261, 0.2926, 0.705], ["N", 0.2172, 0.5823, 0.5353], ["Al", 0.8916, 0.3051, 0.7488], ["Al", 0.1836, 0.4181, 0.5247], ["Al", 0.7537, 0.2916, 0.8213], ["N", 0.689, 0.0518, 0.5095], ["Al", 0.3363, 0.2798, 0.6901], ["Al", 0.6984, 0.4021, 0.6424], ["N", 0.5182, 0.18, 0.5696], ["Al", 0.4758, 0.2251, 0.8142], ["N", 0.2274, 0.3555, 0.6561], ["N", 0.9578, 0.3923, 0.7083], ["N", 0.8978, 0.2905, 0.8552], ["Al", 0.7591, 0.9242, 0.5335], ["Al", 0.2524, 0.9022, 0.5868], ["N", 0.8605, 0.9147, 0.4385], ["N", 0.5196, 0.7035, 0.5888], ["N", 0.5015, 0.6951, 0.7319], ["Al", 0.9067, 0.2678, 0.6757], ["Al", 0.9047, 0.1901, 0.606], ["N", 0.7847, 0.1168, 0.809], ["N", 0.162, 0.1068, 0.9737], ["Al", 0.1246, 0.4047, 0.702], ["N", 0.4951, 0.0647, 0.8198], ["Al", 0.4285, 0.0445, 0.581], ["Al", 0.6604, 0.995, 0.7998], ["Al", 0.8929, 0.5604, 0.9312], ["N", 0.4436, 0.9714, 0.4599], ["Al", 0.1916, 0.1643, 0.6416], ["Al", 0.4248, 0.293, 0.5418], ["N", 0.7917, 0.2026, 0.7157], ["Al", 0.9453, 0.0787, 0.7902], ["N", 0.9847, 0.6643, 0.4895], ["Al", 0.1614, 0.6755, 0.7357], ["Al", 0.7972, 0.0218, 0.722], ["N", 0.6517, 0.8665, 0.8378], ["N", 0.1319, 0.2134, 0.8929], ["N", 0.3157, 0.1177, 0.6773], ["N", 0.6976, 0.5249, 0.5993], ["Al", 0.489, 0.6169, 0.7764], ["Al", 0.7911, 0.5798, 0.7886], ["Al", 0.0563, 0.6495, 0.8204], ["N", 0.8359, 0.65, 0.7426], ["N", 0.4396, 0.572, 0.6513], ["N", 0.7426, 0.6919, 0.4529], ["N", 0.2785, 0.9858, 0.8535], ["Al", 0.8483, 0.7963, 0.9265], ["N", 0.1924, 0.0488, 0.5088], ["N", 0.2815, 0.3595, 0.9507], ["Al", 0.1626, 0.1438, 0.5564], ["N", 0.9839, 0.7066, 0.942], ["Al", 0.0893, 0.9091, 0.515], ["Al", 0.5917, 0.1661, 0.6193], ["N", 0.8971, 0.4333, 0.4358], ["Al", 0.6715, 0.4464, 0.5478], ["Al", 0.9149, 0.7786, 0.7655], ["N", 0.6259, 0.7527, 0.669], ["Al", 0.1145, 0.7009, 0.9109], ["N", 0.3885, 0.8983, 0.966], ["Al", 0.1313, 0.9096, 0.7499], ["Al", 0.7672, 0.5172, 0.4579], ["Al", 0.4149, 0.9846, 0.6612], ["N", 0.8908, 0.2025, 0.4776], ["N", 0.3791, 0.3795, 0.4141], ["N", 0.5091, 0.6747, 0.9423], ["N", 0.4796, 0.678, 0.503], ["Al", 0.4684, 0.3596, 0.4617], ["Al", 0.6782, 0.1581, 0.5518], ["Al", 0.5173, 0.7715, 0.8329], ["Al", 0.2323, 0.1961, 0.9351], ["N", 0.9605, 0.9551, 0.7518], ["Al", 0.2686, 0.5258, 0.6528], ["N", 0.1522, 0.5686, 0.6979], ["Al", 0.9417, 0.7913, 0.5695], ["Al", 0.6011, 0.8434, 0.7166], ["Al", 0.3198, 0.932, 0.4951], ["N", 0.2522, 0.0726, 0.5975], ["Al", 0.3835, 0.6026, 0.9036], ["Al", 0.3661, 0.3586, 0.7618], ["N", 0.0197, 0.2306, 0.7801], ["N", 0.8275, 0.869, 0.973], ["N", 0.3117, 0.2732, 0.8085], ["Al", 0.8014, 0.0637, 0.4639], ["N", 0.402, 0.4547, 0.8759], ["Al", 0.1861, 0.2111, 0.7719], ["N", 0.2532, 0.2765, 0.5402], ["N", 0.5412, 0.0068, 0.6265], ["N", 0.3815, 0.8195, 0.798], ["N", 0.4596, 0.9436, 0.7135], ["N", 0.6657, 0.7949, 0.5351], ["N", 0.2361, 0.8107, 0.7181], ["N", 0.765, 0.5158, 0.9616], ["Al", 0.9732, 0.9736, 0.6637], ["N", 0.3407, 0.8549, 0.6356], ["N", 0.4692, 0.2573, 0.7309], ["N", 0.0154, 0.4014, 0.5133], ["Al", 0.1334, 0.6553, 0.5759], ["N", 0.8437, 0.8814, 0.882], ["N", 0.4009, 0.7433, 0.8735], ["N", 0.3886, 0.1538, 0.9158], ["Al", 0.8641, 0.1229, 0.8588], ["N", 0.6423, 0.3933, 0.453], ["N", 0.2312, 0.3212, 0.7337], ["Al", 0.998, 0.3257, 0.462], ["N", 0.4929, 0.4481, 0.5553], ["N", 0.248, 0.0464, 0.7638], ["Al", 0.1471, 0.086, 0.8608], ["N", 0.011, 0.4459, 0.923], ["N", 0.7442, 0.1156, 0.8943], ["N", 0.81, 0.9434, 0.6721], ["N", 0.4423, 0.2177, 0.4898], ["Al", 0.2556, 0.4506, 0.4445], ["N", 0.6191, 0.1, 0.9728], ["N", 0.8582, 0.3492, 0.6294], ["Al", 0.689, 0.9636, 0.8825], ["N", 0.6683, 0.1488, 0.4422], ["Al", 0.4795, 0.0368, 0.9485], ["N", 0.3427, 0.4433, 0.4878], ["N", 0.0023, 0.1764, 0.565], ["Al", 0.1699, 0.4659, 0.9298], ["Al", 0.6849, 0.7103, 0.5817], ["Al", 0.146, 0.6587, 0.4896], ["Al", 0.4271, 0.0484, 0.8736], ["Al", 0.2743, 0.8151, 0.8466], ["N", 0.2363, 0.6109, 0.9264], ["Al", 0.3778, 0.0843, 0.7265], ["Al", 0.4937, 0.787, 0.5425], ["Al", 0.5146, 0.5399, 0.6006], ["N", 0.6819, 0.4689, 0.6949], ["N", 0.7968, 0.8204, 0.603], ["Al", 0.8826, 0.7809, 0.4766], ["N", 0.1797, 0.6436, 0.6272], ["N", 0.5344, 0.9561, 0.9043], ["Al", 0.9243, 0.2638, 0.5288], ["N", 0.8358, 0.4111, 0.7894], ["N", 0.1144, 0.8275, 0.5652], ["N", 0.1137, 0.7641, 0.8607], ["N", 0.9139, 0.8839, 0.5216], ["N", 0.884, 0.6186, 0.6582], ["Al", 0.6432, 0.6784, 0.4971], ["N", 0.7516, 0.1102, 0.5991], ["Al", 0.2148, 0.7998, 0.6633], ["N", 0.1102, 0.4854, 0.8249], ["Al", 0.547, 0.091, 0.4776], ["Al", 0.6565, 0.6021, 0.9351], ["N", 0.7519, 0.5459, 0.5131], ["N", 0.3845, 0.9135, 0.5482], ["N", 0.0532, 0.8329, 0.6626], ["N", 0.7472, 0.2998, 0.5354], ["N", 0.2007, 0.8164, 0.4766], ["Al", 0.5195, 0.4711, 0.834], ["N", 0.0859, 0.7476, 0.7757], ["N", 0.5881, 0.2855, 0.6529], ["N", 0.7678, 0.6582, 0.9005], ["Al", 0.7161, 0.9672, 0.6254], ["Al", 0.2625, 0.2, 0.4899], ["N", 0.9585, 0.6141, 0.5738], ["Al", 0.3515, 0.9902, 0.8034], ["N", 0.3927, 0.4956, 0.7922], ["Al", 0.0445, 0.6604, 0.6596], ["Al", 0.9262, 0.5503, 0.5222], ["Al", 0.872, 0.5238, 0.612], ["N", 0.6913, 0.9332, 0.7511], ["N", 0.602, 0.6167, 0.8166], ["N", 0.594, 0.3273, 0.8273], ["Al", 0.4251, 0.3306, 0.9173], ["N", 0.006, 0.029, 0.8401], ["Al", 0.5678, 0.6003, 0.6896], ["Al", 0.4721, 0.7447, 0.6368], ["Al", 0.6635, 0.1967, 0.9297], ["Al", 0.9785, 0.8691, 0.8529], ["Al", 0.385, 0.817, 0.7407]]}, "definitions": "The barrier for holes is the channel's valence edge less the insulator's, and that for electrons is the insulator's conduction edge less the channel's. By our own rule, the glass's valence edge passes over one filled level for every 20 anions, which in oxides usually puts it 0.2 to 0.7 eV under the highest, and with nitrogen can put it further. Its conduction edge passes over up to as many empty levels that are spread over fewer than ten atoms.", "run_times": ["r²SCAN and HSE06 on the channel's crystal in our DFT code (8 atoms): 49 s on 16 vCPUs (AMD EPYC).", "melt, quench and vibrations of the glass with PET-MAD, 6 runs (142 atoms): 3,089 to 3,964 s each on 4 vCPUs (AMD EPYC).", "r²SCAN relaxation of the glass in our DFT code, 6 runs (142 atoms): 77 to 174 s each on 16 vCPUs (AMD EPYC, Intel Xeon).", "levels of the glass in our DFT code, once with HSE06 and twice with dielectric-dependent PBE0, 6 runs (142 atoms): 147 to 551 s each on 16 vCPUs (AMD EPYC, Intel Xeon).", "melt and quench of the insulator on the channel with PET-MAD, 10 runs (274 atoms): 700 to 1,284 s each on 16 vCPUs (AMD EPYC, Intel Xeon).", "r²SCAN relaxation of the stack in our DFT code, 10 runs (274 atoms): 188 to 434 s each on 16 vCPUs (AMD EPYC, Intel Xeon)."]}